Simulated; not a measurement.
{"formula": "MgTaCo4", "space_group": "F-43m", "property": "magnetic ground state among collinear orders", "method": {"name": "r²SCAN", "program": "dft", "known_error": "On metals of V to Ni other than oxides and halides in our tests, it told rightly whether a magnet has a net moment or is an antiferromagnet in 82 of 96, made strong magnets' net moments 14% too large on average, and gave moments to 13 of 22 that have no magnetic order. Its competing phases and elements may have used any of our builds. Put on one zero, their energies agreed within 0.13 meV per atom in nine of ten, but about one magnetic run in fifty ended in another state."}, "notes": ["The moments are spins alone, and a site's is that within a sphere whose radius is about 0.4 of its atom's shortest bond.", "The values with spin–orbit coupling rest on a further run, with no atom moved and the spins started along c. All the others leave it out.", "Moments that are too large can reverse the polarisation's sign, as they do in iron.", "r²SCAN puts the magnetic metals Cr, Fe and Co too low in energy beside many of their compounds, so one that has been made can seem unstable, most of all where that element is among its competing phases.", "In our tests r²SCAN made most magnetic metals' net moments too large, a few by over half. A weak moment can be several times too large, and even a large one may not be real."], "caution": "Some of these results are doubtful; see the notes after them.", "structure": {"cell": {"a": 6.735}, "sites": [["Mg", "4a", 0, 0, 0], ["Ta", "4c", 0.25, 0.25, 0.25], ["Co", "16e", 0.6244, 0.6244, 0.6244]], "relaxed_in": "r²SCAN", "starting_structure": "a calculated one from the Alexandria database"}, "values": {"magnetic_order": "ferromagnetic", "kind_of_order_is_decided_in_this_method": true, "net_moment_μB_per_formula_unit": 5.11, "magnetisation_T": 0.78, "site_moments_μB": {"Mg": -0.05, "Ta": -0.41, "Co": 1.54}, "spin_polarisation_at_fermi_level_percent": -60, "with_spin_orbit": {"sizes_of_spin_moments_μB": {"Ta": 0.4, "Co": 1.52}, "net_spin_moment_μB_per_formula_unit": 5.04}, "without_it_on_the_same_k_points": {"sizes_of_spin_moments_μB": {"Ta": 0.4, "Co": 1.52}, "net_spin_moment_μB_per_formula_unit": 5.05}, "list_of_orders": [{"order": "parallel spins", "energy_meV_per_magnetic_atom": 0}, {"order": "spins opposed in half of the Co–Co pairs at 2.37 Å and none at 2.39 Å", "energy_meV_per_magnetic_atom": 40}, {"order": "spins opposed in none of the Co–Co pairs at 2.37 Å and half at 2.39 Å", "energy_meV_per_magnetic_atom": 54}, {"order": "spins opposed in none of the Co–Co pairs at 2.37 Å and 2/3 at 2.39 Å", "energy_meV_per_magnetic_atom": 79}]}, "ground_state": {"method": "r²SCAN", "program": "dft", "energy_above_hull_meV_per_atom": 46}, "notes_on_the_results": {"notes": ["By their coarse meshes of k-points, the list's energies can be several meV off.", "The polarisation is averaged over about 0.1 eV, and is negative since it favours the minority spin.", "The opposed moments on Ta are too small to count in the order's name, and over 0.5 μB they would make it ferrimagnetic.", "This is the lowest state found from nine collinear starts. The list's distances and energies, per Co, are from rougher runs with fewer k-points, on the structure relaxed from parallel spins. With the two compared states relaxed and with the full k-points, the best other state lies 29 meV per Co higher. The list leaves out further states, from +84 up.", "The best other state, which lay at +40 meV per Co in the rougher runs, has relaxed into a structure that differs from the ground state's by a strain of up to 1.7% and shifts of up to 0.04 Å. A start with parallel spins that is relaxed from there reaches no clearly lower form."]}}